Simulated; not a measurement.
{"formula": "Y2AgF7", "space_group": "R-3m", "property": "electric field gradients and quadrupole couplings", "method": {"name": "r²SCAN", "program": "dft", "known_error": "In our tests on 74 crystals, 83 quadrupole couplings of various elements lay typically 10% from the measured ones, and within 25% four times in five, though small ones can be far off."}, "notes": ["The gradients are for atoms at rest. Vzz is the tensor's principal value of largest size. A site's number counts its element's sites in the structure's order.", "The remaining notes are on the crystal's structure and ground state.", "r²SCAN puts Cu's and Ag's filled d levels too high, so such a compound's gap is typically 1 to 2 eV too narrow, and can close."], "values": {"sites": {"Ag": {"Vzz_1e21_V_per_m2": 3.05, "asymmetry": 0.0, "Vzz_axis": "along c (towards a neighbouring F)"}, "Y": {"Vzz_1e21_V_per_m2": -7.43, "asymmetry": 0.0}, "F1": {"Vzz_1e21_V_per_m2": 3.78, "asymmetry": 0.0}, "F2": {"Vzz_1e21_V_per_m2": -1.57, "asymmetry": 0.0}, "F3": {"Vzz_1e21_V_per_m2": -2.52, "asymmetry": 0.0}, "F4": {"Vzz_1e21_V_per_m2": 0.28, "asymmetry": 0.0}}}, "structure": {"cell": {"a": 3.937, "c": 32.615}, "sites": [["Ag", "3a", 0, 0, 0], ["Y", "6c", 0, 0, 0.4331], ["F", "3b", 0, 0, 0.5], ["F", "6c", 0, 0, 0.0848], ["F", "6c", 0, 0, 0.2194], ["F", "6c", 0, 0, 0.3672]], "relaxed_in": "r²SCAN", "starting_structure": "a calculated one, made by putting other elements into a structure from the Materials Project or the Crystallography Open Database and relaxing it with the learned potential PET-OMat"}, "ground_state": {"method": "r²SCAN", "program": "dft", "energy_above_hull_meV_per_atom": 64, "magnetic_order": "none"}, "notes_on_the_results": {"notes": ["By Löwdin's projections, Ag's d orbitals hold 9.98 electrons, and dxy + dx²−y² − (dxz + dyz)/2 − dz² is 0.00, with z along the axis of Vzz. These counts move charge from anions to cations, so they compare only between sites with like neighbours, and to about 0.03 electron. A positive imbalance makes Vzz more positive, but uneven p orbitals, which aren't counted, often outweigh it."]}, "run_times": {"this_property": ["r²SCAN single point with electric field gradients (10 atoms, 338 k-points): 9 s on 4 vCPUs (AMD EPYC).", "r²SCAN single point (10 atoms, 338 k-points): 9 s on 4 vCPUs (AMD EPYC).", "Together these used 72 vCPU-seconds."]}}